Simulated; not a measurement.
{"title": "Solution and diffusion of Br in amorphous MoN", "host": "amorphous MoN", "guest": "Br", "method": "Plane-wave PAW DFT in VASP 6.6.1, as means over periodic cells of 100 to 120 atoms that learned potentials quenched. The learned potential PET-MAD-S 1.6 mapped the guest's sites and hops. r²SCAN chose among them, and relaxed the lowest site and the highest saddle. PBEsol and RPBE are single points on those structures, scaled to their own volumes of the host, and may themselves prefer others. The searches, relaxations and vibrations used 400 eV, the k-point (¼, ¼, ¼), Gaussian smearing of 0.15 eV and, for most elements, cheaper PAW files. The final single points used 500 eV, a shifted 2×2×2 mesh and smearing of 0.1 eV, extrapolated to none, with the files N_GW_new, Br_GW, Mo_sv. Atoms were moved without spin. r²SCAN's final run was repeated from starting moments for the glass alone, and for another structure if that or a rough test of its own gained over 0.01 eV. The lower counts, and the other methods have no spin. r²SCAN favours moments, so a few μB in a cell needn't mean that the real glass is magnetic. The potential's own forces on the glass alone were subtracted from it, and we added weak springs against the glass's rearrangements, which it puts too low. Sites and tops were ranked by DFT's single points, less the potential's estimate of their further relaxation, and it also chose the steps of DFT's relaxations. The highest saddle was converged on DFT's forces, has a negative curvature along its mode, and was relaxed to both sides. The energies of the other sites and tops are r²SCAN's single points at structures that the potential relaxed, and so are too high, and can lie over the converged saddle. The chain's neighbours and jumps are all the potential's, and its sample of places is spread evenly over the potential's ranking.", "lab_check": "This sort of case hasn't been checked against measurements. For H in metallic glasses, the same calculation mostly gave barriers that were too high, by 30 to 80%, and too low a D.", "known_errors": "Six cells with H, O or F were repeated in r²SCAN in four ways: on a 3×3×3 mesh, at 600 eV with more exact PAW files, relaxed on the final settings, and in a second program (our DFT code). The activation energy of diffusion moved by at most 0.08 eV or 6%, and the solution energy by at most 0.03 eV or 14% for H, and 0.11 eV or 3% for O and F. The search can err by more. A harder map, from another seed, changed neither energy in three cells with H. In six with O or F it left the solution energy alone, and changed the activation energy by −7 to +3%, or once by −13% through a fall of the glass's own. In three with Cl it moved the solution energy by −0.9 to +0.2 eV (up to 70%), and the activation energy by −8 to +39%. Relaxing four more sites in DFT gave a lower total energy in 2 of 12 cells with O or F, by 8 and 24% of the activation energy, perhaps through falls of the glass's own. No other guest had these tests. They came before a further search, with the guest in each host atom's place, which a cell names if it had it. Between the cells of one glass, the activation energy of diffusion has a standard deviation of about 15%. The solution energy's is 0.06 eV for H in alloys and 0.2 eV in nitrides and carbides (of a typical 0.4 eV), 0.2 to 0.3 eV for N, O and F (about 10%), 0.3 to 0.4 eV for B, C and Cl (35 to 50%), and 0.2, 0.45 and 0.7 eV for He, S and Ar (about 20%). Br's is 0.7 eV, as large as its typical value. A smaller difference between two hosts may be chance.", "the_host": {"cells": "3 periodic cells with no surface, chosen from four or five for a low energy and no strong Bragg peak, though so small a cell can be partly ordered or demixed. Learned potentials quenched them from the melt (NEP89, under 1 GPa, at about 400 K/ps; PET-MAD-S 1.6 at about 200 K/ps), with springs to keep hot anions from pairing. The learned PET-MAD-S 1.6 annealed each briefly and kept whichever of 430 or more local disturbances, swaps of unlike atoms among them, lowered it, and r²SCAN relaxed it to about zero stress, in our DFT code, which also gave its density and modulus. Such a glass can still settle further, and a deposited film can be more porous, less pure or crystalline.", "atoms_in_a_cell": {"Mo": 56, "N": 56}, "density_g_cm3": 7.95, "rough_bulk_modulus_GPa": 240.0}, "definitions": "The guest is one added, neutral atom in a cell of fixed size. No atom is taken out, so a slow reaction with the film could end lower. Its solution energy is that of the lowest site found, over the glass and one atom's share of Br₂ gas, in the same method. The activation energy of permeation is that of the highest saddle on the lowest chain of hops found that repeats without end, in whichever direction is easiest, from the same zero, and can be negative. That of diffusion is the difference of the two. Both are for a dilute guest that has found the lowest site, with no pores, surfaces or other guests, and none of the three includes vibrations. A chain restores the glass once in each period, so any easier way that leaves it changed, as by trading places with its atoms, is missed. Sites at which the potential shows that the glass has had a fall of its own aren't used. Where DFT still finds that the glass's moves at the site or the saddle lower it without the guest, that energy counts from the lower glass. The guest's own damage can hide such a fall, and none is taken out of the total energies of the chain and the other places. Vibrations are the guest's own, harmonic, with the host held, and at the saddle the two highest count. All three can be real there, since the unstable mode also moves the host. A zero-point term is to be added to its energy. D can be off by several orders of magnitude, and by most when cold. It's the chain's mean squared jump times the quantum harmonic rate from the lowest site over the highest saddle, with no tunnelling, no other sites filled and no other saddles. Its mean over the cells is geometric. A partial volume comes from the rise in pressure and the host's rough bulk modulus, and so does the estimated change at a relaxed volume, which isn't included in any value. Neighbours are at most 15% farther than the nearest atom, or 28% once each distance is divided by the sum of the two covalent radii. atoms_near gives the x, y and z from the guest, in Å, of the atoms within 3.4 Å. Charges are Bader's.", "means_over_the_cells": {"solution_energy_eV": {"r²SCAN": 0.0, "PBEsol": -0.27, "RPBE": 0.78}, "zero-point_terms_eV": {"r²SCAN": {"solution_energy": 0.02}}, "log10_of_the_ideal_gas's_pressure_in_bar_that_half_fills_the_lowest_site": {"25 °C": {"r²SCAN": 10.3, "PBEsol": 1.3, "RPBE": 36.8, "spread": 35.5}, "100 °C": {"r²SCAN": 10.2, "PBEsol": 3.0, "RPBE": 31.4, "spread": 28.4}, "400 °C": {"r²SCAN": 9.8, "PBEsol": 5.8, "RPBE": 21.6, "spread": 15.7}}}, "methods_agree_on_the_sign_of": {"solution_energy": false}, "by_cell": {"cell 1": {"search": "On the potential, 220 starts, 100 shakes of the lower sites and 982 rough paths gave sites at 99 places over 1 Å apart, and 36 saddles. No saddles were found to join 20 of the paths that were refined, which count by their highest points. In its further search for the lowest site, 1502 starts had the guest in a host atom's place, and that atom in a hole beside it.", "no_activation_energy": "DFT converged no saddle at the highest top of the lowest chain. r²SCAN's single point at the potential's structure for that top lies 7.92 eV over the lowest site, in total energy on the searches' settings.", "r²SCAN": {"lowest_site": {"neighbours_Å": "Mo 2.63, Mo 2.63, Mo 2.72, N 2.98, N 3.00", "charge_e": -0.53, "cell's_moment_μB": {"with_the_guest": 0.0, "glass_alone": 0.0}, "wavenumbers_per_cm": "109, 135, 203", "partial_volume_Å³": 7.1, "estimated_change_at_a_relaxed_volume_eV": -0.01, "host's_largest_move_Å": "N 3.07", "without_the_guest": "the glass relaxes to another state, at +1.08 eV on the searches' settings", "atoms_near": "Mo -0.47 -0.63 2.51; Mo 0.57 -0.65 -2.49; Mo -1.97 -1.28 -1.36; N -1.40 0.34 -2.61; N -1.02 -2.30 1.64; N 1.34 0.27 2.72; N -1.99 0.64 2.26; N 1.15 1.32 -2.58; N 1.51 2.84 -0.28; N -1.55 2.55 -1.31; Mo 2.91 -0.52 1.61"}, "total_energies_over_the_lowest_site's_on_the_searches'_settings_eV": {"an_even_sample_of_the_places": [["4 Mo, 3 N", 2.69], ["4 Mo, 2 N", 3.68], ["5 Mo, 2 N", 5.24], ["6 Mo, 2 N", 5.15], ["5 Mo, 4 N", 5.89], ["5 Mo, 4 N", 7.65], ["6 Mo, 3 N", 7.49], ["5 Mo, 4 N", 7.6], ["5 Mo, 4 N", 7.68], ["5 Mo, 5 N", 7.89]]}}}, "cell 2": {"search": "On the potential, 220 starts, 100 shakes of the lower sites and 999 rough paths gave sites at 100 places over 1 Å apart, and 32 saddles. No saddles were found to join 23 of the paths that were refined, which count by their highest points. In its further search for the lowest site, 1537 starts had the guest in a host atom's place, and that atom in a hole beside it.", "solution_energy_eV": {"r²SCAN": 0.19, "PBEsol": 0.01, "RPBE": 0.89}, "no_activation_energy": "DFT converged no saddle at the highest top of the lowest chain. r²SCAN's single point at the potential's structure for that top lies 7.68 eV over the lowest site, in total energy on the searches' settings.", "r²SCAN": {"lowest_site": {"neighbours_Å": "Mo 2.49, Mo 2.54, Mo 2.57, N 2.64, Mo 2.81, N 2.83, N 2.83, N 2.86", "charge_e": -0.46, "cell's_moment_μB": {"with_the_guest": 0.83, "glass_alone": 0.0}, "wavenumbers_per_cm": "142, 185, 268", "partial_volume_Å³": 13.4, "estimated_change_at_a_relaxed_volume_eV": -0.06, "host's_largest_move_Å": "N 2.86", "without_the_guest": "the glass relaxes to another state, at -0.36 eV on the searches' settings", "atoms_near": "Mo -0.80 0.80 -2.22; Mo 1.19 1.59 1.58; Mo 1.49 -1.96 0.74; N -2.43 0.38 -0.96; Mo -2.52 0.47 1.14; N -0.22 -2.04 1.95; N 2.01 -0.26 1.98; N -0.80 1.33 2.41; N 2.65 -1.03 -0.81; N 0.38 -2.90 -0.69; N 1.58 2.82 -0.10; N 1.08 0.94 -3.01"}, "total_energies_over_the_lowest_site's_on_the_searches'_settings_eV": {"an_even_sample_of_the_places": [["4 Mo, 3 N", 3.05], ["6 Mo, 3 N", 3.31], ["4 Mo, 5 N", 3.25], ["6 Mo, 2 N", 4.01], ["5 Mo, 3 N", 5.03], ["5 Mo, 3 N", 4.83], ["7 Mo, 2 N", 5.96], ["5 Mo, 3 N", 6.42], ["5 Mo, 3 N", 6.74], ["5 Mo, 4 N", 8.08]]}}}, "cell 3": {"search": "On the potential, 220 starts, 100 shakes of the lower sites and 651 rough paths gave sites at 103 places over 1 Å apart, and 27 saddles. No saddles were found to join 8 of the paths that were refined, which count by their highest points. In its further search for the lowest site, 1547 starts had the guest in a host atom's place, and that atom in a hole beside it.", "solution_energy_eV": {"r²SCAN": 0.63, "PBEsol": 0.37, "RPBE": 1.33}, "no_activation_energy": "DFT converged no saddle at the highest top of the lowest chain. r²SCAN's single point at the potential's structure for that top lies 6.65 eV over the lowest site, in total energy on the searches' settings.", "r²SCAN": {"lowest_site": {"neighbours_Å": "Mo 2.51, Mo 2.52, Mo 2.60, N 2.64, Mo 2.67, N 2.72", "charge_e": -0.52, "cell's_moment_μB": {"with_the_guest": 0.0, "glass_alone": 0.0}, "wavenumbers_per_cm": "162, 214, 242", "partial_volume_Å³": 11.1, "estimated_change_at_a_relaxed_volume_eV": -0.08, "host's_largest_move_Å": "N 2.93", "without_the_guest": "the glass relaxes to another state, at +1.08 eV on the searches' settings", "atoms_near": "Mo 2.15 1.24 -0.42; Mo -0.77 -2.35 -0.53; Mo 1.33 -0.82 -2.08; N -0.75 0.01 2.53; Mo -1.33 2.27 -0.45; N 0.56 2.46 -1.02; N -2.14 -0.99 -1.69; N 2.45 0.71 1.53; N -2.64 1.34 0.97; N -2.58 -1.82 0.56; N -0.24 0.46 -3.17; Mo 1.11 0.22 3.06; Mo -1.08 2.05 2.35; Mo 1.93 -2.61 0.85; Mo -3.36 0.05 -0.50; N 1.27 -1.78 2.60"}, "total_energies_over_the_lowest_site's_on_the_searches'_settings_eV": {"an_even_sample_of_the_places": [["5 Mo, 3 N", 2.44], ["5 Mo, 2 N", 3.21], ["4 Mo, 7 N", 3.42], ["5 Mo, 7 N", 3.8], ["8 Mo", 4.47], ["4 Mo, 3 N", 5.07], ["4 Mo, 2 N", 5.29], ["5 Mo, 2 N", 5.52], ["4 Mo, 6 N", 5.95], ["4 Mo, 2 N", 7.43]]}}}}, "doubts": ["Some of these results are doubtful; see the notes after them."], "notes_on_the_results": {"doubts": ["In cell 1, at the lowest site one of the host's N atoms has moved 3.1 Å, to another place. The search can miss lower sites of that sort, and the way to this one wasn't calculated.", "In cell 2, some or all of the glass's moves at the lowest site lead, without the guest, to a state 0.12 eV lower in r²SCAN. That energy counts from the lower glass, and the values that rest on it are unsure by as much.", "In cell 2, at the lowest site one of the host's N atoms has moved 2.9 Å, to another place. The search can miss lower sites of that sort, and the way to this one wasn't calculated.", "In cell 3, at the lowest site one of the host's N atoms has moved 2.9 Å, to another place. The search can miss lower sites of that sort, and the way to this one wasn't calculated."]}, "run_times": ["r²SCAN relaxation of the glass alone, in VASP, 3 runs (112 atoms): 520 to 859 s each on 16 vCPUs (AMD EPYC).", "a map of the guest's sites and hops on the learned potential PET-MAD-S 1.6, 3 runs (113 atoms): 6,838 to 7,742 s each on 32 vCPUs (AMD EPYC, Intel Xeon).", "r²SCAN single points, relaxations and vibrations at the guest's sites, in VASP, 4 runs (113 atoms): 628 to 1,880 s each on 32 vCPUs (AMD EPYC, Intel Xeon).", "final r²SCAN single point without spin, in VASP, 7 runs (112 to 113 atoms): 786 to 1,238 s each on 32 vCPUs (AMD EPYC, Intel Xeon).", "final r²SCAN single point with spin, in VASP, 4 runs (112 to 113 atoms): 1,580 to 3,247 s each on 32 vCPUs (AMD EPYC).", "r²SCAN single points with and without spin, in VASP, 4 runs (112 to 113 atoms): 520 to 694 s each on 16 vCPUs (AMD EPYC, Intel Xeon).", "final PBEsol single point without spin, in VASP, 7 runs (112 to 113 atoms): 367 to 724 s each on 32 vCPUs (AMD EPYC, Intel Xeon).", "final RPBE single point without spin, in VASP, 7 runs (112 to 113 atoms): 353 to 619 s each on 32 vCPUs (AMD EPYC, Intel Xeon).", "r²SCAN relaxation of the glass with its guest taken out, in VASP, 14 runs (112 atoms): 601 to 1,702 s each on 16 vCPUs (AMD EPYC, Intel Xeon).", "r²SCAN single points, saddles and vibrations along the guest's chains of hops, in VASP, 3 runs (113 atoms): 12,396 to 24,555 s each on 32 vCPUs (AMD EPYC).", "the guest in the host's atoms' places, on the learned potential PET-MAD-S 1.6, 3 runs (113 atoms): 2,264 to 2,830 s each on 32 vCPUs (Intel Xeon).", "r²SCAN single points of the guest's gas or crystal, in VASP (2 atoms): 250 s on 16 vCPUs (Intel Xeon).", "PBEsol single points of the guest's gas or crystal, in VASP (2 atoms): 216 s on 16 vCPUs (AMD EPYC).", "RPBE single points of the guest's gas or crystal, in VASP (2 atoms): 210 s on 16 vCPUs (Intel Xeon)."]}